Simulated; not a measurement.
{"formula": "C4H6CoN14", "space_group": "P-1", "property": "magnetic ground state among collinear orders", "method": {"name": "r²SCAN+rVV10", "program": "dft", "known_error": "On insulators without a U in our tests, it told rightly whether a magnet has a net moment or is an antiferromagnet in 124 of 135, missed measured ordered moments by 0.4 μB on average, and gave an order to 9 of 22 that really have none. Its competing phases and elements may have used any of our builds. Put on one zero, their energies agreed within 0.13 meV per atom in nine of ten, but about one magnetic run in fifty ended in another state."}, "notes": ["The moments are spins alone, and a site's is that within a sphere whose radius is about 0.4 of its atom's shortest bond.", "A label such as Co1 counts that element's sites, in the structure's order.", "r²SCAN makes azides too stable beside N₂. So an azide can seem stable though the real one would release energy by giving off N₂.", "Without a U, the gap in r²SCAN+rVV10 of a compound with moments on an open d shell can be several times too narrow."], "caution": "Some of these results are doubtful; see the notes after them.", "values": {"magnetic_order": "antiferromagnetic", "kind_of_order_is_decided_in_this_method": true, "net_moment_μB_per_formula_unit": 0.0, "site_moments_μB": {"Co1": [2.47, -2.47], "Co2": [2.51, -2.51], "N13": [0.04, -0.04]}, "list_of_orders": [{"order": "the ground state's order (spins opposed in none of the Co1–Co2 pairs at 5.62 Å, all at 5.81 Å, all of the Co1–Co1 pairs at 6.55 Å and all of the Co1–Co2 pairs at 8.51 Å)", "energy_meV_per_magnetic_atom": -13.8}, {"order": "spins opposed in none of the Co1–Co2 pairs at 5.62 Å, all at 5.81 Å, all of the Co1–Co1 pairs at 6.55 Å and none of the Co1–Co2 pairs at 8.51 Å", "energy_meV_per_magnetic_atom": -13.8}, {"order": "spins opposed in all of the Co1–Co2 pairs at 5.62 Å, all at 5.81 Å, none of the Co1–Co1 pairs at 6.55 Å and none of the Co1–Co2 pairs at 8.51 Å", "energy_meV_per_magnetic_atom": -8.6}, {"order": "parallel spins", "energy_meV_per_magnetic_atom": 0}]}, "structure": {"cell": {"a": 6.559, "b": 8.867, "c": 9.338, "alpha": 76.11, "beta": 88.14, "gamma": 70.22}, "sites": [["Co", "1a", 0, 0, 0], ["Co", "1f", 0.5, 0, 0.5], ["C", "2i", 0.0121, 0.2311, 0.4286], ["C", "2i", 0.2302, 0.2465, 0.8798], ["C", "2i", 0.3284, 0.5225, 0.6618], ["C", "2i", 0.3891, 0.4772, 0.8261], ["N", "2i", 0.0446, 0.4731, 0.3527], ["N", "2i", 0.0974, 0.6088, 0.6267], ["N", "2i", 0.1135, 0.8897, 0.2203], ["N", "2i", 0.1347, 0.2679, 0.0977], ["N", "2i", 0.1367, 0.1836, 0.9944], ["N", "2i", 0.2189, 0.2126, 0.4418], ["N", "2i", 0.2225, 0.3788, 0.0491], ["N", "2i", 0.2333, 0.3651, 0.3935], ["N", "2i", 0.2634, 0.8897, 0.2853], ["N", "2i", 0.2957, 0.8674, 0.9184], ["N", "2i", 0.2824, 0.3678, 0.9118], ["N", "2i", 0.3167, 0.8821, 0.7909], ["N", "2i", 0.334, 0.8929, 0.6639], ["N", "2i", 0.4167, 0.8817, 0.3525], ["H", "2i", 0.0629, 0.8623, 0.5484], ["H", "2i", 0.2597, 0.2079, 0.7779], ["H", "2i", 0.3421, 0.5859, 0.8713], ["H", "2i", 0.3745, 0.4132, 0.6173], ["H", "2i", 0.4148, 0.6039, 0.6067], ["H", "2i", 0.4351, 0.5838, 0.1571]], "relaxed_in": "r²SCAN+rVV10", "starting_structure": "a measured one from the Crystallography Open Database"}, "ground_state": {"method": "r²SCAN+rVV10", "program": "dft", "energy_above_hull_meV_per_atom": 370}, "notes_on_the_results": {"notes": ["By their coarse meshes of k-points, the list's energies can be several meV off.", "Its volume ends 5% smaller than in the measured structure from which it began.", "Spins are parallel out to 5.62 Å, and opposed in all of the Co1–Co2 pairs at 5.79 Å and in all of the Co1–Co1 pairs at 6.56 Å. The spins form alternating (101) layers, 5.0 Å apart.", "This is the lowest state found from 11 collinear starts. The list's distances and energies, per Co, are from rougher runs with fewer k-points, on the structure relaxed from parallel spins. With the two compared states relaxed and with the full k-points, this state lies 14.8 meV per Co below parallel spins. The list leaves out further states, from −8.6 up."]}}